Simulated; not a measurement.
{"formula": "YHfPd6", "space_group": "P4/mmm", "property": "plasma frequency and Fermi velocity", "method": {"name": "r²SCAN", "program": "The DFT code and BoltzTraP2 26.3.1", "known_error": "In our tests on 28 metals, its plasma frequencies missed the measured ones by 13% in the median and were mostly too high, most of all in the magnets Fe and FeSn, at 1.7 and 2.6 times the measured."}, "notes": ["BoltzTraP2 interpolated the bands from 369 irreducible k-points. The sums over the Fermi surface are at 300 K, without spin–orbit coupling. The plasma frequency is Drude's, unscreened. All electrons are taken to have one mean free path λ, which isn't calculated. Correlations that make electrons heavier are left out."], "structure": {"cell": {"a": 4.034, "c": 8.082}, "sites": [["Y", "1a", 0, 0, 0], ["Hf", "1b", 0, 0, 0.5], ["Pd", "1c", 0.5, 0.5, 0], ["Pd", "1d", 0.5, 0.5, 0.5], ["Pd", "4i", 0, 0.5, 0.2612]], "relaxed_in": "r²SCAN", "starting_structure": "a calculated one, made by putting other elements into a structure from the Materials Project or the Crystallography Open Database and relaxing it with the learned potential PET-OMat"}, "values": {"plasma_frequency_eV": 4.02, "rms_fermi_velocity_1e5_m_per_s": 7.12, "resistivity_times_mean_free_path_1e-16_ohm_m2": 23.6, "lowest_plasma_frequency_eV": 4.01, "highest_plasma_frequency_eV": 4.03, "resistivity_times_mean_free_path_along_best_axis_1e-16_ohm_m2": 22.5, "resistivity_times_mean_free_path_along_worst_axis_1e-16_ohm_m2": 26.1}, "ground_state": {"method": "r²SCAN", "program": "dft", "energy_above_hull_meV_per_atom": 0, "magnetic_order": "none"}, "notes_on_the_results": {"notes": ["The plasma frequency is 4.01 eV in the ab plane and 4.03 along c, with a root mean square of 4.02. On their own k-mesh, these sums have 0.20 states per eV and atom at the Fermi level.", "The resistivity times λ is 22.5 × 10⁻¹⁶ Ω m² in the ab plane and 26.1 along c, with a harmonic mean of 23.6."]}, "run_times": {"this_property": ["r²SCAN single point with band energies, 2 runs (8 atoms, 384 k-points): 20 s (bands at 65 k-points) and 29 s (bands at 160 k-points) on 4 vCPUs (AMD EPYC).", "r²SCAN single point with band energies, 3 runs (8 atoms, 384 k-points): from 10 s (bands at 369 k-points) to 19 s (bands at 320 k-points) on 16 vCPUs (AMD EPYC), summing to 43 s.", "BoltzTraP2, band interpolation and Boltzmann transport, 3 runs (8 atoms, 5 bands): from 14 s (65 irreducible k-points) to 25 s (369 irreducible k-points) on 4 vCPUs (AMD EPYC), summing to 56 s.", "Together these used 18 vCPU-minutes."]}}